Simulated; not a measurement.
{"formula": "Sr3Pt2Sn7", "space_group": "Cmmm", "property": "plasma frequency and Fermi velocity", "method": {"name": "r²SCAN", "program": "The DFT code and BoltzTraP2 26.3.1", "known_error": "In our tests on 28 metals, its plasma frequencies missed the measured ones by 13% in the median and were mostly too high, most of all in the magnets Fe and FeSn, at 1.7 and 2.6 times the measured."}, "notes": ["BoltzTraP2 interpolated the bands from 2115 irreducible k-points. The sums over the Fermi surface are at 300 K, without spin–orbit coupling. The plasma frequency is Drude's, unscreened. All electrons are taken to have one mean free path λ, which isn't calculated. Correlations that make electrons heavier are left out."], "values": {"plasma_frequency_eV": 4.25, "rms_fermi_velocity_1e5_m_per_s": 6.15, "resistivity_times_mean_free_path_1e-16_ohm_m2": 17.9, "lowest_plasma_frequency_eV": 2.8, "highest_plasma_frequency_eV": 4.9, "resistivity_times_mean_free_path_along_best_axis_1e-16_ohm_m2": 14.2, "resistivity_times_mean_free_path_along_worst_axis_1e-16_ohm_m2": 36.0}, "structure": {"cell": {"a": 4.723, "b": 28.755, "c": 4.771}, "sites": [["Sr", "2a", 0, 0, 0], ["Sr", "4j", 0, 0.3194, 0.5], ["Pt", "4i", 0, 0.1302, 0], ["Sn", "2c", 0.5, 0, 0.5], ["Sn", "4i", 0, 0.2211, 0], ["Sn", "4i", 0, 0.4148, 0], ["Sn", "4j", 0, 0.0852, 0.5]], "relaxed_in": "r²SCAN", "starting_structure": "a calculated one from the Alexandria database"}, "ground_state": {"method": "r²SCAN", "program": "dft", "energy_above_hull_meV_per_atom": 43, "magnetic_order": "none"}, "notes_on_the_results": {"notes": ["The plasma frequency is 4.90 eV along c, 4.74 along a and 2.80 along b, with a root mean square of 4.25. On their own k-mesh, these sums have 0.49 states per eV and atom at the Fermi level.", "The resistivity times λ is 14.2 × 10⁻¹⁶ Ω m² along c, 14.4 along a and 36.0 along b, with a harmonic mean of 17.9."]}, "run_times": {"this_property": ["r²SCAN single point with band energies, 10 runs (12 atoms, 160 k-points): from 15 s (bands at 60 k-points) to 61 s (bands at 1,057 k-points) on 16 vCPUs (AMD EPYC), summing to 5.2 min.", "BoltzTraP2, band interpolation and Boltzmann transport, 5 runs (12 atoms, 6 bands): from 3 s (60 irreducible k-points) to 29 s (2,115 irreducible k-points) on 4 vCPUs (AMD EPYC), summing to 46 s.", "Together these used 87 vCPU-minutes."]}}